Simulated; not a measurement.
{"formula": "CaBi2S2F4", "space_group": "I4/mmm", "property": "refractive index and optical absorption", "method": {"name": "r²SCAN by independent particles, moved to HSE06's gap, without excitons, local fields, phonons or spin–orbit coupling", "program": "dft", "known_error": "In our tests on 54 crystals with direct gaps over 1.2 eV, it missed the refractive index measured below the gap by 3% on average, while Abbe numbers were about a quarter too high, and absorption near the edge was often only half the measured."}, "notes": ["If p, d or f levels of Bi form a band edge, spin–orbit coupling mixes them, which can brighten a weak or forbidden transition, though not one that parity forbids, and can shrink the spread between polarisations.", "The onsets share the error of HSE06's gap. In our tests on 56 compounds of Tl, Pb or Bi, HSE06 without spin–orbit coupling missed the measured gap by 0.5 eV on average, and was usually too wide.", "Coordinates of k are in the reciprocal axes of the conventional cell.", "The remaining notes are on the crystal's structure and ground state.", "Without spin–orbit coupling, the gap in r²SCAN of a compound of Pb, Bi or Po can be far wider than the real one, as it is in PbTe and Bi₂Te₃.", "With spin–orbit coupling a gap in r²SCAN is usually too narrow, so it needn't be nearer the real one than the gap without."], "caution": "Some of these results are doubtful; see the notes after them.", "structure": {"cell": {"a": 3.906, "c": 19.394}, "sites": [["Ca", "2a", 0, 0, 0], ["Bi", "4e", 0, 0, 0.3451], ["S", "4e", 0, 0, 0.1995], ["F", "8g", 0, 0.5, 0.0689]], "relaxed_in": "r²SCAN", "starting_structure": "a calculated one, made by putting other elements into a structure from the Materials Project or the Crystallography Open Database and relaxing it with the learned potential PET-OMat"}, "values": {"refractive_index_at_long_wavelengths": 2.77, "electronic_permittivity": 7.69, "refractive_index_at_589_nm": 3.09, "refractive_index_at_589_nm_by_polarisation": {"across c": 3.34, "along c": 2.53}, "birefringence_at_long_wavelengths": 0.544, "birefringence_at_589_nm": 0.817, "abbe_number": 6.4, "onset_of_direct_absorption_at_1_per_μm_eV": 3.07, "onset_above_band_gap_eV": 0.24, "onset_of_direct_absorption_at_10_per_μm_eV": 3.29, "direct_absorption_at_589_nm_per_μm": 0, "efficiency_of_an_ideal_solar_cell_0.5_μm_thick_by_direct_absorption_percent": 3.5}, "ground_state": {"method": "r²SCAN", "program": "dft", "energy_above_hull_meV_per_atom": 22, "magnetic_order": "none"}, "notes_on_the_results": {"notes": ["Every transition is moved up by 0.45 eV, which makes the least direct gap 2.95 eV, as in HSE06. The band gap in HSE06 is 2.83 eV, and without phonons nothing is absorbed between the two.", "The transition across r²SCAN's least direct gap, at the zone-boundary point k = (0, 0, 1), is forbidden or nearly so: its Kane energy 2|p|²/m is under 0.01 eV. The first transition at that point whose mean Kane energy is 1 eV or more lies 1.93 eV higher.", "Some polarisation reaches 1 per μm at 3.07 eV, and at 3.42 eV all of them do, a spread of 0.35 eV. By axis, it is first reached at 3.07 eV across c and 3.42 eV along c.", "Up to 10 eV, the mean ε₂, smoothed, has peaks of 23 at 3.5 eV, 8.1 at 6.4 eV and 2.4 at 9.4 eV.", "Sunlight (AM1.5G) offers 2.9 mA/cm² above the band gap of 2.83 eV, of which a film 500 nm thick on a mirror, with no reflection at its front, absorbs 1.5 by direct transitions. With only the radiative loss of a perfect absorber with that gap, a film's efficiency would be 3.5%.", "Spin–orbit coupling, which is left out, narrows the least direct gap by 0.96 eV, and may move the onsets by as much. The absorption at 589 nm could then be much stronger. The Abbe number would be lower, with the edge so near to blue light. A solar cell's efficiency could be far from this one."]}, "run_times": {"this_property": ["HSE06 single point with band energies (9 atoms, 64 k-points, bands at 5 k-points): 15 s on 16 vCPUs (AMD EPYC).", "r²SCAN single point with independent-particle optics, 2 runs (9 atoms, 100 k-points): 8 s (1 k-point for the optics, 21 empty bands) and 2.7 min (36 empty bands) on 4 vCPUs (AMD EPYC).", "Together these used 15 vCPU-minutes."]}}